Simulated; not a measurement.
{"material": "amorphous Al₆₀Si₂₂Ti₁₈ oxide", "nominal_atomic_percent": {"Al": 22.22, "O": 62.96, "Si": 8.15, "Ti": 6.67}, "how_its_cells_were_made": "The learned potential PET-MAD-S 1.6 cooled 6 melts of about 99 atoms (starting temperature 3500 to 4200 K) at 76 to 93 K/ps, with its pressure corrected to DFT's, to 45% of their starting temperature, and then to 300 K in a few ps. VASP, in r²SCAN+rVV10 without spin, then relaxed each glass's atoms and volume at 0 K. Springs kept the hot anions from pairing. So fast a quench leaves more disorder than a real glass has, and the composition may really crystallise or unmix.", "cell": "Number 3 of 6. One cell's values scatter about the glass's.", "atoms_in_the_cell": {"Al": 22, "O": 63, "Si": 8, "Ti": 7}, "structure": {"method": "A learned potential's quench, last relaxed in r²SCAN+rVV10 by our DFT code.", "cubic_cell_side_angstrom": 10.503, "positions_angstrom": {"Al": [[9.69, 10.36, 5.96], [8.42, 0.58, 3.15], [6.04, 0.77, 4.46], [8.96, 4.82, 10.5], [7.32, 10.38, 7.18], [6.26, 5.09, 0.84], [5.83, 3.93, 5.09], [8.06, 5.5, 3.76], [1.8, 1.94, 6.81], [3.83, 0.11, 9.83], [10.45, 4.76, 7.42], [4.6, 7.77, 0.34], [8.05, 2.73, 5.77], [9.38, 2.43, 8.21], [7.25, 7.79, 5.95], [3.65, 2.9, 3.74], [2.96, 5.67, 0.71], [10.32, 2.18, 1.53], [9.96, 7.95, 0.55], [0.18, 5.3, 2.01], [6.1, 7.11, 3.03], [5.81, 9.9, 1.61]], "O": [[7.84, 1.49, 4.52], [5.74, 5.57, 5.94], [4.32, 9.51, 0.62], [2.45, 2.16, 4.77], [4.69, 10.05, 4.16], [6.37, 2.93, 6.45], [8.31, 1.78, 9.51], [0.33, 7.82, 9.58], [1.52, 10.31, 3.67], [1.03, 1.74, 0.4], [7.43, 7.11, 4.32], [5.5, 8.26, 6.13], [8.33, 8.6, 0.25], [8.99, 0.98, 1.55], [2.61, 0.3, 6.76], [7.57, 4.11, 4.61], [0.37, 1.27, 5.66], [6.84, 5.6, 2.47], [2.19, 10.36, 9.46], [4.75, 5.05, 8.57], [8.18, 9.25, 6.11], [0.25, 2.13, 3.21], [5.45, 7.69, 9.27], [6.79, 10.42, 2.99], [3.4, 5.96, 6.82], [2.94, 4.15, 10.23], [6.58, 0.53, 0.48], [2.88, 7.18, 10.23], [4.55, 7.35, 3.95], [0.45, 9.29, 6.55], [0.43, 7.86, 4.28], [5.98, 8.15, 1.66], [7.38, 6.06, 10.18], [7.28, 7.0, 7.56], [3.04, 3.04, 2.15], [4.9, 0.29, 8.48], [9.55, 10.02, 4.04], [2.43, 8.25, 7.93], [9.67, 6.25, 0.92], [7.47, 9.63, 8.75], [1.78, 5.71, 4.68], [0.59, 1.7, 8.3], [5.99, 0.49, 6.24], [5.91, 2.69, 8.85], [2.92, 8.47, 5.52], [10.1, 10.34, 9.79], [0.17, 8.82, 1.87], [4.68, 6.08, 1.02], [9.99, 3.87, 1.28], [9.66, 4.23, 8.98], [1.44, 3.81, 7.05], [8.65, 1.07, 7.01], [7.57, 3.81, 0.51], [9.86, 5.59, 3.63], [5.26, 2.34, 4.11], [9.32, 3.46, 6.73], [4.02, 1.63, 0.1], [1.81, 5.73, 1.94], [10.16, 6.09, 6.25], [4.18, 4.48, 4.38], [1.49, 5.77, 8.54], [5.27, 3.57, 0.89], [3.45, 2.71, 7.49]], "Si": [[0.29, 6.36, 4.82], [0.35, 9.2, 3.39], [0.92, 0.77, 9.64], [4.42, 8.73, 4.98], [2.04, 9.31, 6.73], [3.72, 3.03, 0.71], [1.15, 1.32, 4.23], [1.72, 7.34, 9.04]], "Ti": [[6.58, 2.35, 10.4], [3.48, 6.04, 5.02], [5.08, 1.76, 7.48], [2.92, 4.51, 8.11], [5.3, 6.33, 7.5], [7.26, 7.71, 9.31], [8.38, 10.5, 10.26]]}}, "density": {"method": "The volume that VASP's r²SCAN+rVV10 gave after the learned potential's quench.", "known_error": "It was 4% from the measured density (root mean square) in 45 oxide glasses and dense films.", "g_per_cm3": 3.1}, "thermal_conductivity": {"method": "Calculated by the harmonic theory of Allen and Feldman, in r²SCAN+rVV10 without spin, by our plane-wave PAW DFT code. That relaxed the cell's atoms again at its volume, to 0.003 eV/Å, and found its force constants by perturbation theory, at 500 eV and Γ. They were interpolated to 4×4×4 wavevectors, with the long-ranged forces of the Born charges. A mode's diffusivity sums its couplings to the others by the heat flux, and we gave that sum's delta function a Gaussian's standard deviation of 1.5 meV, which is four spacings of the lower half of the modes. The modes have Bose–Einstein statistics, and the structure is frozen at every temperature. Anharmonicity, the long free paths of sound waves, any electrons' heat and a film's interfaces are left out.", "known_error": "It usually reads low, and it failed its check on films. For about 55 bulk oxide glasses at room temperature, it gave a median 0.8 of the measured value, and 0.65 to 1.1 for eight in ten. About a quarter of those were measured as diffusivities, which we multiplied by our own heat capacities. For 19 oxide and nitride films the median was 0.8 too, but that range was 0.5 to 1.6, and it predicted the changes between one laboratory's films no better than assuming none. In–Zn and In–Ga–Zn oxides read 0.45 to 0.75, and no oxide of Hf or Zr could be checked. Other temperatures are nearly unchecked, and the cold values can be much lower still, as Si₃N₄'s was at 100 K.", "at_300_k_w_per_m_k": 1.23, "along_x_y_and_z_at_300_k_w_per_m_k": [1.12, 1.36, 1.2], "by_temperature_w_per_m_k": {"100 K": 0.513, "150 K": 0.777, "200 K": 0.975, "250 K": 1.12, "300 K": 1.23, "400 K": 1.37, "500 K": 1.45, "600 K": 1.5}}, "dielectric_response": {"method": "Perturbation theory in r²SCAN+rVV10 by our DFT code, on a shifted 2×2×2 mesh, with the ions' part from the harmonic modes at Γ. One soft mode can dominate that part in a cell.", "known_error": "These weren't themselves checked against measurements. In 356 oxide cells both constants were a median 2% above those of a method in VASP, whose static constant erred by about 25% against measured oxides. That one was 1.6 to 1.8 times too high for five of nine films with much La or Zr, and only 0.4 to 0.6 of the four highest measured constants, those of Nb₂O₅, SrTa₂O₆, LaLuO₃ and a bismuth borate.", "electronic_dielectric_constant": 3.11, "static_dielectric_constant": 10.6, "mean_born_charges_e": {"Al": 2.87, "O": -1.89, "Si": 3.33, "Ti": 4.2}}, "run_times": ["r²SCAN+rVV10 relaxation, perturbation theory with a field and Allen–Feldman sums in our DFT code (100 atoms): 411 s on 16 vCPUs (AMD EPYC)."]}